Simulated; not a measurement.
{"formula": "NbCoRuZn", "space_group": "F-43m", "property": "plasma frequency and Fermi velocity", "method": {"name": "r²SCAN", "program": "The DFT code and BoltzTraP2 26.3.1", "known_error": "In our tests on 28 metals, its plasma frequencies missed the measured ones by 13% in the median and were mostly too high, most of all in the magnets Fe and FeSn, at 1.7 and 2.6 times the measured."}, "notes": ["BoltzTraP2 interpolated the bands from 180 irreducible k-points. The sums over the Fermi surface are at 300 K, without spin–orbit coupling, averaged over magnetic domains. The plasma frequency is Drude's, unscreened. All electrons are taken to have one mean free path λ, which isn't calculated. Correlations that make electrons heavier are left out.", "These are the figures of the magnetic order that is given, and can change much with that order.", "The remaining notes are on the crystal's structure and ground state.", "r²SCAN puts the magnetic metals Cr, Fe and Co too low in energy beside many of their compounds, so one that has been made can seem unstable, most of all where that element is among its competing phases.", "r²SCAN can give a metal moments that are too large, or that the real one lacks, and can choose the wrong order."], "values": {"plasma_frequency_eV": 2.62, "rms_fermi_velocity_1e5_m_per_s": 4.29, "resistivity_times_mean_free_path_1e-16_ohm_m2": 31.9}, "structure": {"cell": {"a": 6.033}, "sites": [["Nb", "4a", 0, 0, 0], ["Co", "4c", 0.25, 0.25, 0.25], ["Ru", "4d", 0.75, 0.75, 0.75], ["Zn", "4b", 0.5, 0.5, 0.5]], "relaxed_in": "r²SCAN", "starting_structure": "a calculated one from the Open Quantum Materials Database"}, "ground_state": {"method": "r²SCAN", "program": "dft", "energy_above_hull_meV_per_atom": 25, "magnetic_order": "antiferromagnetic"}, "notes_on_the_results": {"notes": ["On their own k-mesh, these sums have 0.20 states per eV and atom at the Fermi level."]}, "run_times": {"this_property": ["r²SCAN single point with band energies, 3 runs (8 atoms, 2,048 k-points, spin-polarised): from 30 s (bands at 75 k-points) to 52 s (bands at 320 k-points) on 16 vCPUs (AMD EPYC), summing to 1.9 min.", "BoltzTraP2, band interpolation and Boltzmann transport, 2 runs (8 atoms, 14 bands): 6 s (75 irreducible k-points) and 6 s (180 irreducible k-points) on 4 vCPUs (AMD EPYC).", "Together these used 32 vCPU-minutes."]}}